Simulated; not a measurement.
{"formula": "Cs2KTaTe4", "space_group": "I-42m", "property": "relaxed structure and formation energy", "method": {"name": "r²SCAN+rVV10", "program": "dft"}, "notes": ["A learned potential took the relaxation's first steps, and DFT finished it. No distortion of lower symmetry was looked for, except any that an order of spins or orbitals brings, so the crystal may be unstable against one.", "The values with spin–orbit coupling rest on a further run, with no atom moved. All the others leave it out.", "The hull is built from a list of measured and predicted phases of these elements, in the same method. Most of those were relaxed by a learned potential and then loosely by DFT, which in a few left the potential's cell as it was.", "In our tests the cohesive energies of 22 transition metals missed by 0.4 eV per atom on average, and a compound carries its elements' errors in proportion.", "The formation energy is relative to bcc Cs, bcc K, bcc Ta and trigonal Te.", "Our list of phases has no other structure of this formula, so none was compared.", "The gap in r²SCAN+rVV10 is typically 20 to 30% too narrow, by our tests.", "With spin–orbit coupling a gap in r²SCAN+rVV10 is usually too narrow, so it needn't be nearer the real one than the gap without."], "values": {"formation_energy_eV_per_atom": -0.964, "energy_above_hull_meV_per_atom": 46, "cohesive_energy_eV_per_atom": 3.57, "band_gap_eV": 1.63, "gap_is_direct": true, "least_direct_gap_eV": 1.63, "density_g_per_cm3": 4.74, "volume_Å3_per_atom": 43.64, "magnetic_order": "none", "formation_energy_with_spin_orbit_eV_per_atom": -0.962, "band_gap_with_spin_orbit_eV": 1.49, "least_direct_gap_with_spin_orbit_eV": 1.49, "dimensions_of_bonding": 3, "is_polar": false, "nearest_neighbours_Å": {"Ta–Te": 2.62, "K–Te": 3.43, "Cs–Te": 3.73}, "neighbours": {"Cs": "8 Te (4 at 3.73 and 4 at 4.33 Å) and 2 Cs at 4.20 Å [CsTe₈ triangular dodecahedron]", "K": "4 Te at 3.43 Å [KTe₄, with angles of 77 and 128°]", "Ta": "4 Te at 2.62 Å [TaTe₄ tetrahedron]", "Te": "1 Ta at 2.62 Å, 1 K at 3.43 Å and 4 Cs (2 at 3.73 and 2 at 4.33 Å)"}, "lowest_mixture_of_other_formulas": [{"formula": "Cs3TaTe4", "space_group": "Pnma", "share_of_atoms": 0.667, "formation_energy_eV_per_atom": -1.042, "structure_is_by_analogy": true}, {"formula": "K3TaTe4", "space_group": "Pnma", "share_of_atoms": 0.333, "formation_energy_eV_per_atom": -0.943, "structure_is_by_analogy": true}], "energy_above_that_mixture_meV_per_atom": 46}, "structure": {"cell": {"a": 9.118, "c": 8.398}, "sites": [["Cs", "4c", 0, 0.5, 0], ["K", "2a", 0, 0, 0], ["Ta", "2b", 0, 0, 0.5], ["Te", "8i", 0.1657, 0.1657, 0.3189]], "relaxed_in": "r²SCAN+rVV10", "before_relaxation": {"source": "a calculated one from the Open Quantum Materials Database", "space_group": "I-42m", "cell": {"a": 9.307, "c": 8.617}, "sites": [["Cs", "4c", 0, 0.5, 0], ["K", "2a", 0, 0, 0], ["Ta", "2b", 0, 0, 0.5], ["Te", "8i", 0.1632, 0.1632, 0.3219]]}}, "notes_on_the_results": {"notes": ["The relaxed crystal is itself among the listed phases, one from OQMD.", "No moments survive from a start with parallel spins.", "The band gap is direct, at the zone-boundary point k = (1, 0, 0). Here k is in the reciprocal axes of the conventional cell."], "on_the_method": {"known_error": "On compounds with a large volume per atom in our tests, it missed measured formation enthalpies by 0.06 eV per atom and volumes by 1.7% on average. Its competing phases and elements may have used any of our builds. Put on one zero, their energies agreed within 0.13 meV per atom in nine of ten, but about one magnetic run in fifty ended in another state."}}, "run_times": {"relaxation_and_ground_state": ["The learned potential PET-MAD, first guess at the structure, which DFT may not use (8 atoms): 22 s on 4 vCPUs (AMD EPYC).", "r²SCAN+rVV10 single point, 2 runs (8 atoms, 3×3×3 k-mesh): 9 s and 13 s (spin-polarised) on 4 vCPUs (AMD EPYC).", "r²SCAN+rVV10 relaxation (8 atoms, 3×3×3 k-mesh, 6 steps): 20 s on 4 vCPUs (AMD EPYC).", "r²SCAN+rVV10 relaxation (8 atoms, 5×5×5 k-mesh, 2 steps): 9 s on 16 vCPUs (AMD EPYC).", "r²SCAN+rVV10 single point with band energies, 2 runs (8 atoms, 3×3×3 k-mesh): 8 s (bands at 3 k-points) and 22 s (bands at 37 k-points) on 4 vCPUs (AMD EPYC).", "r²SCAN+rVV10+SOC single point with band energies, 2 runs (8 atoms, 3×3×3 k-mesh): 7 s (bands at 7 k-points) and 10 s (with a search for the band edges over many further k-points) on 16 vCPUs (AMD EPYC).", "Together these used 13 vCPU-minutes."]}}